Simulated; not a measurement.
{"formula": "Nb5V2", "space_group": "I4/mmm", "property": "magnetic moments under pressure", "method": {"name": "r²SCAN, from cells of slightly less and more volume with the shape and atoms relaxed, at 0 K", "program": "dft", "known_error": "In our tests of r²SCAN on three strongly magnetic metals, the net moment's fall with pressure was within 12% of the measured one in two of them, but three times too small in YFe₂, and in 29 crystals whose d ln m/d ln V was 1 or more, another meta-GGA found no magnetic order in half, and typically differed by a factor of two in the rest."}, "notes": ["The remaining notes are on the crystal's structure and ground state.", "r²SCAN can give a metal moments that are too large, or that the real one lacks, and can choose the wrong order."], "caution": "The crystal's structure or ground state is in some doubt; see the notes after the results.", "values": {"log_moment_slope_with_log_volume": 4.62, "hydrostatic_bulk_modulus_GPa": 146}, "structure": {"cell": {"a": 3.244, "c": 22.607}, "sites": [["Nb", "2a", 0, 0, 0], ["Nb", "4e", 0, 0, 0.1486], ["Nb", "4e", 0, 0, 0.4259], ["V", "4e", 0, 0, 0.283]], "relaxed_in": "r²SCAN", "starting_structure": "a calculated one from the Alexandria database"}, "ground_state": {"method": "r²SCAN", "program": "dft", "energy_above_hull_meV_per_atom": 56, "magnetic_order": "antiferromagnetic"}, "notes_on_the_results": {"notes": ["With 2% less and more volume (steps of 0.02 in ln V), and the shape and atoms relaxed, in the same magnetic order, the pressure changes by +3.01 and −2.82 GPa, which is a bulk modulus of 146 GPa. Each 1% of volume changes a by 0.34% and c by 0.32%.", "The integral of the spin density's size, which is 0.60 μB per atom, changes by −9.82% when squeezed and by +8.67% when stretched, so d ln m/d ln V is 4.62.", "The remaining notes are on the crystal's structure and ground state.", "In its magnetic order, a distortion strains the crystal by up to 1.1%, which is averaged out in the structure that is given."]}, "run_times": {"this_property": ["r²SCAN relaxation in a fixed cell, 8 runs (14 atoms, 432 k-points, spin-polarised): from 24 s (3 steps) to 2.2 min (4 steps) on 16 vCPUs, summing to 7.3 min."]}}